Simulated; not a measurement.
{"material": "amorphous HfAl₂O₅", "defect": "La in place of Hf", "method": "These results are calculated by density functional theory, in the hybrid HSE06 unless a key names another functional. The film is modelled by 6 periodic cells, with no surface, which were chosen from 8 for a low energy and a wide gap. First the learned potential PET-MAD-S 1.6 quenched them from the melt at about 70 K/ps, with springs to keep hot anions from pairing. r²SCAN then aged each by keeping whichever of over 100 local disturbances lowered it, and r²SCAN+rVV10 relaxed it to zero stress. Plain r²SCAN then relaxed its atoms once more. Each site is a random Hf atom of a cell. The film only relaxes about the defect, and isn't melted or annealed with it, so an impurity that was there during growth may be bonded otherwise. Our plane-wave PAW DFT code relaxed each charge at fixed volume and spin, first in r²SCAN (500 eV) from distorted starts and from the neighbouring charges' structures, and then in HSE06 (450 eV) from the best of those, at the k-point (¼, ¼, ¼), with Γ too for the band edges. Spin–orbit coupling and zero-point motion are left out. Charged cells have Kumagai and Oba's correction, and vertical levels that of Gake et al., both in our own code, with the film's dielectric constants from perturbation theory in r²SCAN, at Γ in one to three of its cells.", "known_error": "In our tests, mostly on vacancies, H and main-group guests in oxides and nitrides, a site's thermodynamic level in HSE06 moved by 0.05 eV in VASP at the same structures (root mean square), by 0.2 in a cell four times as large, and by 0.2 with 60% more starts, which moved a mean of six sites by 0.1. Most hardly moved, and a few by 1 eV or more. Those starts moved HSE06's vertical levels by 0.4 eV, and formation energies in both HSE06 and r²SCAN by 0.2, apart from two sites in Si₃N₄. Where we compared them, HSE06's gaps of such cells lay from about 1.5 eV under measured ones (SiO₂ and AlN) to about 1 over (Nb₂O₅), so whether a level near an edge is in a real film's gap isn't settled.", "check_against_measurements": "In HSE06, eleven vertical levels in amorphous oxides were 0.9 eV from measured absorption, photoemission and detrapping energies (root mean square), which misses our bar of 0.6, though an absorption also has the attraction that these leave out. The error in a change was 1.2 eV, against 2.1 for predicting none. HSE06's thermodynamic levels in two silicate glasses failed against redox potentials in melts: under 80% of pairs were in order, and changes were worse than predicting none. A melt compensates each charge and these cells don't, and the errors follow the defect's charge, by about 1 eV for each unit.", "definitions": "A level is the Fermi level at which two relaxed charges are equal in energy, whatever barrier lies between them. A vertical level keeps the atoms of its first charge, and has no attraction between electron and hole. Each method's edges are its own highest filled and lowest empty levels of the same cell with nothing added. They can be tail states, and they and the film's own traps can lie on the miscoordinated atoms that a fast quench leaves. U is the level at which a charge gains an electron less that at which it loses one. It is given only at sites where every carrier is on or beside the defect, and the spin on the La changes in both steps with no bond between anions made or broken, so its mean needn't be the difference of the mean levels. A carrier counts as spread if under about half of it lies in a sphere of 15 atoms' volume. So small a cell can't hold a shallow, hydrogen-like state. A state with no unpaired electron is spin-restricted. Each method has its own state of each charge, which is the lowest that it found, except that one with a spread carrier has to be 0.7 eV lower to count, and one with a carrier trapped elsewhere 0.5 eV. Charges that weren't tried can be lower, as the film itself can trap further carriers. A bond is any contact within 0.45 Å of the covalent radii's sum that no third atom bridges at over 80°. Formation energies have the Fermi level at the method's own valence edge, and exchange atoms with double hcp La and hcp Hf. They leave out what the glass itself gained, where undoing the defect shows a gain. If the La held all the change, its formal valence would be the charge plus 4. An atom's spin or share is that in its Voronoi cell.", "charges_tried": ["0", "−1"], "site": "2 of 6", "place_angstrom": [2.6, 7.97, 8.03], "bonds_of_the_Hf_that_was_there_in_r2scan": "O at 1.98, O at 2.05, O at 2.08, O at 2.10, O at 2.18, O at 2.25, O at 2.29 Å", "the_host_cells_atoms_by_number_of_bonds_in_r2scan": {"Al": {"4": 13, "5": 8, "6": 7}, "Hf": {"6": 6, "7": 7, "8": 1}, "O": {"2": 2, "3": 49, "4": 19}}, "structure_before_relaxing_made_from_the_r2scan_host": {"lattice_angstrom": [[10.732, -0.236, -0.228], [-0.23, 10.615, 0.02], [-0.227, 0.023, 10.949]], "positions_angstrom": {"Al1": [4.7, 9.43, 9.65], "Al2": [2.92, 1.14, 8.83], "Al3": [5.49, 3.4, 0.52], "Al4": [5.31, 6.59, 3.25], "Al5": [2.24, 4.52, 8.93], "Al6": [5.73, 9.26, 7.14], "Al7": [6.22, 8.2, 0.74], "Al8": [2.58, 7.55, 4.81], "Al9": [5.25, 9.54, 4.17], "Al10": [9.05, 7.23, 0.06], "Al11": [7.95, 2.32, 3.15], "Al12": [4.5, 2.11, 3.25], "Al13": [7.86, 7.38, 3.32], "Al14": [5.04, 6.18, 6.59], "Al15": [5.91, 1.43, 9.15], "Al16": [9.43, 2.27, 7.7], "Al17": [-0.6, 1.37, 5.15], "Al18": [4.65, 0.27, 1.13], "Al19": [2.67, 4.89, 3.55], "Al20": [5.08, 3.78, 8.22], "Al21": [10.55, 3.86, 3.59], "Al22": [0.62, 2.43, 10.45], "Al23": [8.09, 4.91, 1.52], "Al24": [1.06, 1.83, 2.57], "Al25": [8.66, 4.99, 9.36], "Al26": [5.43, 4.01, 4.84], "Al27": [6.66, 6.83, 8.88], "Al28": [0.74, 5.28, 6.14], "Hf29": [8.53, -0.19, 9.1], "Hf30": [0.55, 10.45, 7.16], "Hf31": [2.9, 3.01, 6.3], "Hf32": [6.69, 1.67, 5.87], "Hf33": [3.79, 6.57, 0.07], "Hf34": [10.46, 7.96, 4.89], "Hf35": [9.47, 9.7, 1.72], "Hf36": [1.23, 9.52, 10.48], "Hf37": [2.37, 10.08, 3.18], "Hf38": [0.43, 5.35, 0.76], "Hf39": [8.85, 2.06, 0.38], "Hf40": [9.8, 7.6, 8.19], "Hf41": [8.47, 5.2, 6.17], "O42": [7.37, 1.32, 10.04], "O43": [5.61, 3.12, 9.79], "O44": [8.56, 1.0, 2.12], "O45": [9.34, 3.96, -0.15], "O46": [6.26, 10.12, 8.63], "O47": [1.96, 6.53, 0.77], "O48": [9.52, 6.05, 1.44], "O49": [4.96, 7.33, 1.59], "O50": [9.13, 8.64, 3.42], "O51": [10.24, 9.81, 8.72], "O52": [1.07, 6.51, 4.94], "O53": [5.51, 7.72, 10.0], "O54": [2.69, 1.59, 3.19], "O55": [4.2, 3.96, 3.42], "O56": [10.38, 6.22, 6.79], "O57": [1.9, 4.11, 4.96], "O58": [4.45, 4.78, 0.48], "O59": [4.18, 9.16, 7.9], "O60": [0.35, -0.11, 5.1], "O61": [10.02, 4.21, 5.24], "O62": [8.95, 3.92, 7.9], "O63": [4.89, 0.15, 2.99], "O64": [1.16, 4.1, 10.24], "O65": [5.64, 5.45, 8.22], "O66": [8.44, 1.53, 4.71], "O67": [5.61, 9.82, 0.44], "O68": [3.46, 6.46, 3.61], "O69": [-0.24, 8.7, 0.62], "O70": [7.01, 5.95, 2.56], "O71": [1.09, 4.65, 2.64], "O72": [3.33, 3.12, 8.55], "O73": [2.4, 1.25, 7.08], "O74": [1.44, 8.68, 6.45], "O75": [8.18, 8.29, 9.41], "O76": [8.15, 6.2, 7.97], "O77": [7.16, 3.35, 1.19], "O78": [6.3, 2.51, 3.73], "O79": [7.91, 8.2, 1.21], "O80": [7.03, 3.76, 5.82], "O81": [9.57, 8.8, 6.56], "O82": [0.73, 0.12, 2.37], "O83": [0.29, 2.5, 1.15], "O84": [4.73, 2.02, 1.36], "O85": [9.45, 0.06, -0.01], "O86": [5.92, 10.25, 5.67], "O87": [3.42, 6.95, 6.39], "O88": [2.99, 6.09, 9.05], "O89": [5.65, 2.14, 7.56], "O90": [9.93, 6.18, 9.88], "O91": [-0.16, 1.77, 6.82], "O92": [1.49, 4.33, 7.38], "O93": [4.53, 2.18, 5.2], "O94": [6.24, 8.18, 3.67], "O95": [9.89, 1.83, 9.33], "O96": [4.4, 0.63, 9.7], "O97": [8.98, 3.76, 2.75], "O98": [2.82, 10.04, 1.22], "O99": [1.99, 10.06, 8.61], "O100": [8.11, 1.12, 7.39], "O101": [6.15, 7.59, 7.14], "O102": [7.46, 5.95, 10.43], "O103": [1.76, 1.18, 10.21], "O104": [3.13, 8.56, 10.18], "O105": [1.31, 8.53, 3.74], "O106": [0.9, 7.92, 9.18], "O107": [0.13, 2.37, 3.92], "O108": [3.63, 9.02, 4.52], "O109": [5.69, 5.81, 4.9], "O110": [8.69, 6.62, 4.74], "O111": [4.43, 4.34, 6.48], "La112": [2.6, 7.97, 8.03]}}, "gap_in_hse06_ev": 5.89, "gap_in_r2scan_ev": 4.81, "levels": [{"charges": "0/−1", "above_valence_edge_in_hse06_ev": 1.98, "below_conduction_edge_in_hse06_ev": 3.91, "above_valence_edge_in_r2scan_ev": 1.19, "notes_on_hse06": ["Here a carrier lies mainly on the film's atoms beyond the defect's first neighbours at charge 0, in a trap that the film has anyway or that the defect made."]}], "states_in_hse06": [{"charge": "0", "unpaired_electrons": 1, "carriers": "some trapped elsewhere in the film", "lowest_of_the_charges_tried_at_fermi_levels": "below 1.98 eV", "formation_energy_in_r2scan_ev": 2.87, "bonds_of_the_added_La": "O at 2.27, O at 2.30, O at 2.32, O at 2.39, O at 2.41, O at 2.53, O at 3.13, O at 3.17 Å", "atoms_with_most_spin": [{"atom": "O81", "spin": 0.83, "from_the_added_atom_angstrom": 4.8, "bonds": "Hf at 2.14, Hf at 2.15 Å"}, {"atom": "O110", "spin": 0.11, "from_the_added_atom_angstrom": 5.5, "bonds": "Al at 1.82, Hf at 2.05, Hf at 2.24 Å"}], "other_minima": [{"uncorrected_energy_over_this_in_hse06_ev": 0.83, "unpaired_electrons": 1, "carriers": "on or beside the defect"}, {"uncorrected_energy_over_this_in_hse06_ev": 0.85, "unpaired_electrons": 1, "carriers": "on or beside the defect"}, {"uncorrected_energy_over_this_in_hse06_ev": 1.36, "unpaired_electrons": 1, "carriers": "on or beside the defect"}], "unpaired_electrons_tried_in_either_method": [1], "starts": {"HSE06": 4, "r²SCAN": 13}, "largest_force_ev_per_angstrom": 0.018, "relaxed_positions_of_atoms_that_moved_over_0.15_angstrom": {"Al1": [4.56, 9.46, 9.58], "Al2": [2.84, 1.34, 8.97], "Al5": [2.26, 4.18, 9.13], "Al6": [5.46, 9.3, 7.11], "Al8": [2.71, 7.44, 4.6], "Al10": [8.89, 7.27, 0.03], "Al14": [5.16, 6.2, 6.44], "Al15": [5.78, 1.57, 9.23], "Al22": [0.49, 2.82, 10.53], "Al26": [5.56, 4.05, 4.77], "Hf29": [8.3, -0.24, 9.05], "Hf30": [0.59, 10.62, 7.32], "Hf33": [3.84, 6.55, 0.23], "Hf36": [1.29, 9.15, 10.78], "Hf38": [0.41, 5.73, 0.82], "O43": [5.47, 3.25, 9.88], "O46": [6.07, 10.15, 8.59], "O47": [1.93, 6.97, 0.82], "O49": [5.01, 7.51, 1.62], "O51": [9.71, 9.74, 8.1], "O52": [1.17, 6.57, 5.08], "O55": [4.17, 3.82, 3.56], "O58": [4.56, 4.89, 0.98], "O59": [3.9, 9.28, 7.88], "O60": [0.08, -0.15, 5.34], "O64": [0.85, 4.54, 10.33], "O68": [3.5, 6.35, 3.4], "O72": [3.53, 3.11, 8.28], "O74": [0.92, 8.74, 6.78], "O81": [8.89, 8.36, 6.28], "O85": [9.33, -0.01, -0.09], "O87": [3.6, 6.91, 6.07], "O88": [3.17, 5.64, 9.47], "O89": [5.83, 2.27, 7.63], "O90": [9.79, 6.28, 9.88], "O91": [-0.13, 1.91, 6.87], "O92": [1.66, 4.45, 7.48], "O93": [4.54, 1.94, 5.27], "O99": [1.41, 10.64, 9.37], "O103": [2.07, 2.53, 9.99], "O106": [0.72, 8.07, 9.28], "O108": [3.74, 8.93, 4.37], "O109": [5.81, 5.83, 4.78], "O111": [4.56, 4.32, 6.32], "La112": [2.52, 7.42, 8.0]}}, {"charge": "−1", "unpaired_electrons": 0, "lowest_of_the_charges_tried_at_fermi_levels": "above 1.98 eV", "formation_energy_in_r2scan_ev": 4.06, "correction_included_in_hse06_ev": 0.14, "bonds_of_the_added_La": "O at 2.27, O at 2.29, O at 2.34, O at 2.37, O at 2.40, O at 2.54, O at 3.15, O at 3.16 Å", "unpaired_electrons_tried_in_either_method": [0], "starts": {"HSE06": 1, "r²SCAN": 9}, "largest_force_ev_per_angstrom": 0.017, "relaxed_positions_of_atoms_that_moved_over_0.15_angstrom": {"Al1": [4.57, 9.45, 9.57], "Al2": [2.86, 1.33, 8.96], "Al5": [2.27, 4.17, 9.13], "Al6": [5.49, 9.29, 7.1], "Al8": [2.69, 7.43, 4.6], "Al9": [5.39, 9.48, 4.12], "Al10": [8.9, 7.28, 0.0], "Al13": [7.99, 7.25, 3.16], "Al14": [5.17, 6.2, 6.43], "Al15": [5.8, 1.55, 9.22], "Al22": [0.5, 2.8, 10.52], "Al26": [5.59, 4.05, 4.76], "Hf29": [8.34, -0.23, 9.06], "Hf30": [0.6, 10.59, 7.3], "Hf31": [3.06, 2.95, 6.27], "Hf33": [3.83, 6.54, 0.21], "Hf36": [1.29, 9.13, 10.74], "Hf38": [0.39, 5.72, 0.8], "Hf40": [9.66, 7.65, 8.03], "O43": [5.48, 3.24, 9.86], "O46": [6.1, 10.15, 8.58], "O47": [1.92, 6.95, 0.79], "O48": [9.39, 6.15, 1.47], "O49": [4.99, 7.5, 1.6], "O51": [9.79, 9.81, 8.22], "O52": [1.18, 6.54, 5.08], "O55": [4.19, 3.82, 3.56], "O56": [10.43, 6.06, 6.88], "O58": [4.53, 4.86, 0.94], "O59": [3.93, 9.26, 7.87], "O60": [0.11, -0.12, 5.31], "O64": [0.86, 4.52, 10.33], "O68": [3.51, 6.34, 3.4], "O70": [6.99, 5.89, 2.43], "O72": [3.55, 3.1, 8.28], "O74": [1.05, 8.77, 6.69], "O81": [9.03, 8.26, 6.29], "O87": [3.62, 6.9, 6.05], "O88": [3.17, 5.64, 9.45], "O89": [5.85, 2.26, 7.62], "O90": [9.81, 6.27, 9.89], "O91": [-0.11, 1.91, 6.87], "O92": [1.68, 4.41, 7.47], "O93": [4.56, 1.92, 5.26], "O94": [6.39, 8.14, 3.62], "O99": [1.47, 10.63, 9.37], "O103": [2.09, 2.52, 9.98], "O106": [0.71, 8.08, 9.23], "O108": [3.76, 8.91, 4.37], "O109": [5.83, 5.83, 4.77], "O110": [8.85, 6.37, 4.48], "O111": [4.59, 4.3, 6.31], "La112": [2.51, 7.41, 7.97]}}]}